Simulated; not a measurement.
{"formula": "Mg3BN3", "space_group": "P6_3/mmc", "property": "pair of antisites", "of": {"defect": "B and Mg on each other's sites", "ends_as": "another defect, in which an exchanged atom lies far from the site that it was given", "charge": 0}, "method": {"name": "r²SCAN supercell, relaxed in a fixed cell", "program": "dft", "known_error": "It wasn't checked against measurement; in seven tests a larger cell changed it by up to 0.34 eV, and may change it by more where the two atoms aren't neighbours or leave their sites."}, "notes": ["Two nearby atoms of unlike elements, from among B and Mg, were exchanged in a supercell of 126 atoms that repeats every 10.6 Å, and all atoms were relaxed in the fixed cell.", "Only the neutral defect was calculated, though in a crystal with a gap a charged one may cost less.", "An element's sites are numbered in the order in which the structure lists them.", "The remaining notes are on the crystal's structure and ground state.", "The gap in r²SCAN is typically 20 to 30% too narrow, by our tests."], "caution": "Some of these results are doubtful; see the notes after them.", "values": {"energy_to_exchange_two_nearby_atoms_eV": 2.6}, "structure": {"cell": {"a": 3.535, "c": 16.006}, "sites": [["Mg", "2b", 0, 0, 0.25], ["Mg", "4f", "1/3", "2/3", 0.1227], ["B", "2a", 0, 0, 0], ["N", "2c", "1/3", "2/3", 0.25], ["N", "4e", 0, 0, 0.0837]], "relaxed_in": "r²SCAN", "starting_structure": "a measured one from the Crystallography Open Database"}, "ground_state": {"method": "r²SCAN", "program": "dft", "energy_above_hull_meV_per_atom": 16, "magnetic_order": "none"}, "notes_on_the_results": {"notes": ["The cheapest pair is B–Mg2 (2.83 Å), whose exchange takes 2.60 eV.", "The exchanged Mg ends 1.3 Å and the exchanged B ends 1.1 Å from the site that it was given, so the energy is that of what the swap turns into, and not of a plain pair of antisites. The distances that shorten by 0.4 Å or more, to under 3.6 Å, are 2 B–N from 2.09 to 1.34 Å, 1 B–Mg from 2.88 to 2.26 Å, 3 Mg–N from 2.66 to 2.20 Å, 2 B–Mg from 3.53 to 2.61 Å, 1 Mg–Mg from 4.53 to 3.43 Å, 2 B–Mg from 3.53 to 2.91 Å and 11 more, which may include new bonds. Besides, 1 B, 1 Mg and 1 N move by 0.6 to 1.3 Å.", "The crystal's gap in r²SCAN is 1.83 eV, and the swap leaves no level deep in it, and no free electrons or holes. Its filled levels lie up to about 0.2 eV above the valence band.", "The swap is set against the supercell relaxed without it, which lies 0.06 eV under the undistorted crystal. A learned potential (PET-OMat) gave DFT its first guess. It also pushed the atoms around this pair to look for other minima, and the lowest that it reached in that way led DFT to the same energy as another starting structure. A further pair was relaxed only with that potential, which puts B–Mg1 (4.00 Å) higher, though it can misrank them.", "The remaining notes are on the crystal's structure and ground state.", "Only estimates put some other structures of this formula higher, so one may still be lower. They rest partly on a stored DFT result in the DFT code's r²SCAN+rVV10, shifted by a fit to the scale of the DFT code's r²SCAN, and partly on a structure that a learned potential relaxed, and DFT didn't."]}, "run_times": {"this_property": ["The learned potential PET-OMat, relaxations of a supercell with an antisite pair (126 atoms, 2 defect positions): 3.7 min on 16 vCPUs (AMD EPYC).", "r²SCAN relaxation in a fixed cell, 3 runs (126 atoms, 2×2×2 k-mesh): from 43 s (7 steps) to 2.2 min (13 steps) on 16 vCPUs (AMD EPYC), summing to 3.9 min.", "r²SCAN single point, 6 runs (126 atoms): from 58 s (2×2×2 k-mesh, spin-polarised) to 82 s (18 k-points) on 16 vCPUs (AMD EPYC), summing to 7.0 min.", "r²SCAN single point, 2 runs (14 atoms): 6 s (72 k-points) and 7 s (162 k-points) on 4 vCPUs (AMD EPYC).", "Together these used 3.9 vCPU-hours.", "Its runs, timed or not, include those on the perfect crystal."]}}